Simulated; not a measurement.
{"formula": "CoTe2", "space_group": "P-3m1", "property": "electron–phonon coupling and superconductivity", "method": {"name": "Harmonic phonons and their coupling to the electrons by linear response in PBEsol, with spin–orbit coupling, and then the isotropic Eliashberg equations, with an assumed μ* of 0.13, the conventional value (arXiv:cond-mat/9604124), which we take at the phonons' root mean square energy", "program": "dft", "known_error": "In our tests on 11 heavy superconductors it gave 0.4 to 3.4 times the measured transition temperatures, and typically 0.8 times."}, "notes": ["The mesh of phonons stands for a supercell 11 Å wide. The electrons' smearing of 0.4 eV, with which the phonons were calculated, can hide a weak charge-density wave. For the sums over the Fermi surface, the phonons and their coupling were interpolated onto a much denser mesh.", "Our own script gets the gap at 0 K, which is Δ and not 2Δ, from the isotropic transition by Mitrović's fit, the coherence length from that gap, and the penetration depth from λ and the plasma energy, as means over directions for a crystal without defects.", "It's in PBEsol since we don't run r²SCAN's linear response with spin–orbit coupling.", "The remaining notes are on the crystal's structure and ground state.", "A real form can lie above another if it is made at high pressure or temperature. DFT can also misrank two forms, as r²SCAN puts rutile above anatase, and hcp Co above bcc."], "caution": "Some of these results are doubtful; see the notes after them.", "structure": {"cell": {"a": 3.748, "c": 5.542}, "sites": [["Co", "1a", 0, 0, 0], ["Te", "2d", "1/3", "2/3", 0.2382]], "relaxed_in": "r²SCAN+rVV10", "starting_structure": "a calculated one from the Materials Project"}, "values": {"electron_phonon_coupling_lambda": 0.47, "lambda_by_the_element_that_moves": {"Co": 0.13, "Te": 0.34}, "three_lowest_branches_share_of_lambda_percent": 57, "most_strongly_coupled_share_of_the_zone_that_gives_half_of_lambda_percent": 35, "superconducting_temperature_K": 0.6, "superconducting_temperature_at_other_mu_star_K": {"0.10": 1.1, "0.16": 0.28}, "superconducting_temperature_anisotropic_K": 0.71, "superconducting_temperature_by_mcmillans_formula_K": 0.72, "superconducting_temperature_by_allen_and_dynes_formula_K": 0.74, "superconducting_gap_meV": 0.091, "london_penetration_depth_nm": 53, "coherence_length_nm": 910, "sommerfeld_coefficient_with_phonon_enhancement_mJ_per_K2_per_mol_of_formula_units": 5.0, "states_of_both_spins_at_fermi_level_per_eV_per_atom": 0.48, "plasma_energy_eV": 4.5, "root_mean_square_fermi_speed_1e6_m_per_s": 0.59, "coupling_weighted_logarithmic_mean_phonon_energy_meV": 12, "coupling_weighted_root_mean_square_phonon_energy_meV": 16, "lambda_times_mean_square_phonon_energy_meV2": 120, "phonon_energy_below_which_half_of_lambda_lies_meV": 12, "highest_phonon_energy_meV": 31}, "measured": ["Measured on CoTe2 (Pnnm): Sommerfeld coefficient 4.15 mJ/(K² mol of atoms) (below 7 K, from the heat capacity, on a single crystal)."], "ground_state": {"method": "r²SCAN+rVV10", "program": "dft", "energy_above_hull_meV_per_atom": 21, "magnetic_order": "none"}, "notes_on_the_results": {"notes": ["The values aren't for the structure given, but for the one to which it relaxes again in PBEsol without dispersion forces or spin–orbit coupling, where its volume is 3.9% smaller and its cell's proportions change by 3%.", "The anisotropic transition temperature is from equations that let the gap vary over the Fermi surface, and follow the density of states away from the Fermi level. At a quarter of that temperature, the middle 90% of the states at the Fermi level have gaps of 0.074 to 0.148 meV, a spread of 74% of their mean. With a transition under 1 K, that spread is unsure, and isn't among the values.", "With an eighth of the points on the mesh for the Fermi surface, λ comes out 1% lower, and the transition within 0.1 K. The full mesh's density of states is within 3% of the converged one. The phonons' own mesh wasn't refined. At q = (0.5, 0, 0) and q = (0.5, 0, 0.5) in the reciprocal axes of the cell that is given, where a distortion would double the primitive cell, the phonons are merely interpolated, so an instability there could be missed.", "The remaining notes are on the crystal's structure and ground state.", "The crystal lies 21 meV per atom above another structure of this formula, a measured one (COD 1011357) in space group Pnnm."]}, "run_times": {"this_property": ["PBEsol single point (3 atoms, 144 k-points): 4 s on 4 vCPUs (Intel Xeon Platinum 8488C).", "PBEsol relaxation, 2 runs (3 atoms): 21 s (700 k-points, 7 steps) and 34 s (4,212 k-points, 5 steps) on 4 vCPUs.", "PBEsol+SOC DFPT electron–phonon coupling with its ground state, Boltzmann resistivity and Eliashberg equations (3 atoms, 486 k-points, 18-point q-mesh, 9,216-point fine k- and q-mesh): 23 min on 60 vCPUs (Intel Xeon).", "Together these used 23 vCPU-hours."]}}